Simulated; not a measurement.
{"material": "amorphous Ge₂₆S₇₄", "family": "selector and phase-change alloys", "design": {"base": "S", "second": "Ge", "second_percent": 26, "third": null, "third_percent": 0, "fourth": null, "fourth_percent": 0}, "nominal_atomic_percent": {"Ge": 26.0, "S": 74.0}, "method": "One cell of this glass, which learned potentials quenched from the melt and DFT then relaxed. One cell's values scatter about the glass's. The melts were cooled under a load, which was chosen to bring six trial glasses near their measured densities. So fast a quench leaves more disorder than a real glass has, and the composition may really crystallise or unmix. VASP then calculated the cells in r²SCAN+rVV10 at one k-point, without spin. A learned potential proposes how the ions follow a strain or a field, and directions in which it slides are pinned. That can leave one cell's modulus a fifth too high. The moduli are Voigt's averages, an upper bound. Neighbours are counted within 0.4 Å of the sum of their covalent radii but not across four-membered rings, and their means are over the atoms. The mean bond length averages each kind of bond's median. The formation energy is from the elements' crystals and molecules, with no correction. The electrons' responses are plain r²SCAN's. The spectrum is of independent electrons on a finer mesh, with the empty bands raised by HSE06's shift. Tauc's line is fitted where α is 100,000 to 400,000 per cm. The index is at 1550 nm, from that spectrum alone. The index leaves out the defects' absorption, below the Tauc gap or under 0.25 eV in r²SCAN. A nearly gapless cell's index can be a fifth from the others'.", "check_against_measurements": {"summary": "Against measurements on chalcogenide films and glasses, this method's mean error, and its root-mean-square error in a change, were: density 3% low and 4% (32 cases, and 1 with no value); Young's modulus 14% low and 20% (32 cases); index 7% high and 11% (18 cases); dielectric constant κ 4% high and 24% (8 cases, and 2 with no value); Tauc gap 22% low and 29% (27 cases). Over amorphous materials of all sorts, they were 1% high and 2% for 50 bond lengths, and 1% high and 13% for 53 coordination numbers. Between like materials the Tauc gap did no better than predicting no change. There were too few cases to judge dielectric constant κ. No formation energy or thermal conductivity was compared.", "properties": {"density": {"bar": "met", "least_change_taken_as_resolved": "10%"}, "Young's modulus": {"bar": "missed, with an error in a change of 20%, against a bar of 13% and 44% for predicting no change", "least_change_taken_as_resolved": "22%"}, "refractive index": {"bar": "missed, with an error in a change of 11%, against a bar of 3.5% and 22% for predicting no change", "least_change_taken_as_resolved": "13%"}, "mean bond length": {"bar": "missed, with an error in a change of 2.7% among films, against a bar of 2% and 22% for predicting no change", "least_change_taken_as_resolved": "4%"}, "mean coordination number": {"bar": "missed, with an error in a change of 13% (15% among films), against a bar of 10% and 69% for predicting no change", "least_change_taken_as_resolved": "17%"}}, "failed": {"Tauc gap, between like materials": "an error in a change of 29%, against a bar of 9% and 24% for predicting no change"}}, "atoms_in_the_cell": {"Ge": 26, "S": 74}, "density_g_per_cm3": 2.477, "youngs_modulus_gpa": 9.718, "mean_coordination": 2.52, "mean_bond_length_angstrom": 2.203, "formation_energy_ev_per_atom": -0.202, "bulk_modulus_gpa": 7.97, "shear_modulus_gpa": 3.747, "failures": [], "structure_from_the_learned_potential": {"cubic_cell_side_angstrom": 14.134, "positions_angstrom": {"Ge": [[12.957, 12.664, 1.109], [3.031, 3.956, 1.912], [13.581, 0.137, 3.805], [4.536, 1.32, 9.323], [4.186, 9.099, 13.291], [8.203, 4.931, 12.572], [4.827, 5.059, 4.587], [12.861, 10.002, 13.237], [5.486, 6.855, 11.959], [0.453, 4.233, 0.569], [3.318, 12.146, 0.106], [6.432, 11.484, 2.264], [10.44, 6.54, 7.315], [10.781, 0.267, 9.532], [4.61, 1.654, 3.94], [2.621, 6.881, 6.768], [10.323, 2.905, 10.657], [9.963, 9.694, 8.904], [7.951, 6.928, 9.73], [13.341, 6.089, 5.629], [4.523, 14.075, 11.877], [11.916, 13.96, 6.51], [13.471, 3.825, 11.638], [0.784, 5.316, 9.146], [8.903, 12.632, 7.457], [5.903, 0.061, 6.479]], "S": [[3.748, 9.346, 1.385], [2.463, 6.896, 8.962], [3.927, 13.371, 9.819], [12.908, 12.571, 5.098], [4.561, 2.312, 1.84], [4.789, 6.495, 6.265], [5.353, 11.209, 4.211], [8.744, 5.449, 8.263], [0.179, 2.238, 10.244], [8.963, 13.126, 9.626], [3.714, 5.86, 2.849], [7.403, 9.439, 1.993], [0.399, 1.467, 5.309], [12.322, 5.301, 3.769], [3.346, 7.315, 12.289], [10.098, 10.825, 6.994], [0.238, 7.638, 1.034], [2.79, 14.116, 13.34], [10.288, 2.212, 8.546], [6.056, 5.072, 13.157], [9.86, 6.981, 5.161], [8.632, 6.03, 1.458], [6.499, 8.404, 3.524], [11.21, 1.036, 11.569], [4.938, 2.072, 11.373], [2.831, 2.46, 8.354], [3.659, 13.85, 6.35], [0.326, 9.082, 6.725], [0.965, 3.444, 2.597], [6.61, 0.849, 4.519], [5.804, 6.398, 9.807], [6.322, 1.604, 8.033], [10.717, 10.717, 10.76], [2.539, 4.449, 13.943], [0.554, 5.633, 11.488], [1.287, 5.327, 5.786], [5.071, 12.899, 1.221], [9.721, 0.028, 6.074], [12.187, 5.183, 7.322], [2.233, 8.936, 5.962], [11.808, 1.214, 2.903], [8.375, 12.633, 1.947], [6.334, 8.726, 12.828], [11.339, 9.809, 0.721], [8.958, 6.868, 11.722], [12.668, 1.923, 6.075], [10.402, 5.131, 4.469], [11.398, 8.053, 8.614], [12.454, 13.318, 8.565], [12.153, 9.26, 11.293], [6.76, 12.236, 7.08], [13.334, 2.784, 13.608], [3.862, 3.192, 5.338], [7.823, 0.037, 13.118], [2.246, 10.746, 1.501], [0.634, 13.503, 2.11], [3.472, 10.967, 12.359], [7.847, 9.032, 9.021], [12.449, 10.742, 2.178], [11.431, 0.158, 1.149], [2.019, 3.248, 10.04], [13.213, 8.317, 5.298], [13.377, 12.188, 13.129], [7.769, 0.236, 1.058], [8.196, 3.203, 11.193], [9.396, 4.489, 0.281], [0.524, 8.66, 13.425], [6.421, 12.898, 12.368], [6.606, 9.802, 5.03], [3.28, 14.007, 4.333], [11.51, 4.698, 11.049], [6.964, 4.643, 4.025], [6.81, 5.45, 2.06], [13.215, 6.025, 0.562]]}}, "structure_relaxed_by_dft": {"cubic_cell_side_angstrom": 14.188, "positions_angstrom": {"Ge": [[12.922, 12.692, 1.052], [3.093, 3.987, 1.904], [13.538, 0.107, 3.774], [4.531, 1.377, 9.378], [4.228, 9.161, 13.362], [8.231, 4.964, 12.667], [4.854, 5.057, 4.607], [12.914, 9.987, 13.271], [5.508, 6.889, 12.027], [0.508, 4.291, 0.553], [3.368, 12.219, 0.146], [6.527, 11.607, 2.256], [10.473, 6.503, 7.321], [10.817, 0.292, 9.587], [4.658, 1.655, 3.928], [2.609, 6.821, 6.774], [10.362, 2.959, 10.7], [10.03, 9.698, 8.925], [8.005, 6.932, 9.81], [13.376, 5.896, 5.652], [4.506, 0.02, 11.971], [11.941, 13.996, 6.547], [13.534, 3.88, 11.679], [0.733, 5.455, 9.21], [8.91, 12.684, 7.54], [5.911, 0.076, 6.506]], "S": [[3.849, 9.451, 1.399], [2.48, 6.96, 8.974], [3.919, 13.488, 9.905], [12.968, 12.604, 5.169], [4.644, 2.359, 1.829], [4.796, 6.438, 6.337], [5.447, 11.315, 4.204], [8.808, 5.435, 8.362], [0.199, 2.32, 10.263], [9.002, 13.181, 9.715], [3.735, 5.894, 2.882], [7.531, 9.583, 1.976], [0.268, 1.531, 5.229], [12.346, 5.032, 3.83], [3.363, 7.399, 12.306], [10.114, 10.884, 7.044], [0.254, 7.713, 1.068], [2.769, 14.187, 13.431], [10.28, 2.224, 8.595], [6.071, 5.096, 13.234], [9.881, 6.823, 5.146], [8.665, 6.062, 1.498], [6.623, 8.517, 3.49], [11.272, 1.093, 11.617], [4.914, 2.154, 11.432], [2.883, 2.598, 8.381], [3.66, 13.972, 6.345], [0.264, 8.946, 6.549], [1.025, 3.44, 2.564], [6.668, 0.867, 4.559], [5.846, 6.428, 9.873], [6.327, 1.622, 8.075], [10.797, 10.708, 10.791], [2.599, 4.539, 13.993], [0.584, 5.685, 11.586], [1.3, 5.175, 5.894], [5.078, 13.025, 1.291], [9.73, 0.029, 6.154], [12.22, 5.127, 7.403], [2.181, 8.798, 5.815], [11.611, 0.968, 2.938], [8.471, 12.764, 1.919], [6.381, 8.721, 12.958], [11.355, 9.794, 0.667], [8.989, 6.906, 11.818], [12.58, 1.91, 5.992], [10.422, 4.936, 4.562], [11.476, 8.073, 8.545], [12.506, 13.411, 8.619], [12.188, 9.217, 11.332], [6.765, 12.294, 7.13], [13.429, 2.831, 13.649], [3.881, 3.183, 5.329], [7.82, 0.216, 13.238], [2.287, 10.788, 1.511], [0.559, 13.466, 2.122], [3.574, 11.057, 12.433], [7.911, 9.023, 9.054], [12.342, 10.815, 2.156], [11.561, 0.262, 0.984], [2.015, 3.391, 10.028], [13.229, 8.079, 5.15], [13.426, 12.18, 13.147], [7.808, 0.334, 1.12], [8.231, 3.259, 11.249], [9.435, 4.524, 0.327], [0.554, 8.683, 13.481], [6.455, 13.112, 12.459], [6.685, 9.876, 5.009], [3.324, 14.063, 4.316], [11.565, 4.752, 11.09], [6.982, 4.639, 4.042], [6.838, 5.494, 2.092], [13.313, 6.074, 0.629]]}}, "run_times": ["melt and quench on a learned NEP in LAMMPS, and an anneal on PET-MAD-S 1.6, 6 runs (100 atoms): 730 to 1,422 s each on 4 vCPUs (AMD EPYC, Intel Xeon).", "r²SCAN+rVV10 relaxation in VASP, 6 runs (100 atoms): 271 to 525 s each on 16 vCPUs (AMD EPYC, Intel Xeon).", "r²SCAN response to a field in VASP, 4 runs (100 atoms): 1,043 to 2,487 s each on 16 vCPUs (AMD EPYC, Intel Xeon).", "r²SCAN+rVV10 force constants in VASP, 4 runs (100 atoms): 510 to 823 s each on 16 vCPUs (Intel Xeon).", "r²SCAN+rVV10 elastic constants in VASP, 5 runs (100 atoms): 798 to 1,276 s each on 16 vCPUs (AMD EPYC, Intel Xeon).", "HSE06 levels in VASP, 4 runs (100 atoms): 153 to 191 s each on 16 vCPUs (AMD EPYC, Intel Xeon).", "r²SCAN optical spectrum in VASP, 4 runs (100 atoms): 481 to 1,083 s each on 16 vCPUs (AMD EPYC, Intel Xeon).", "r²SCAN+rVV10 elastic constants in VASP, with no result: 1,301 s on 16 vCPUs (AMD EPYC)."]}